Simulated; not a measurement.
{"formula": "NaLaCl4", "space_group": "C2/c", "property": "spin–orbit splittings at the band edges", "method": {"name": "r²SCAN with spin–orbit coupling", "program": "dft", "known_error": "In our tests on 11 semiconductors with no atom heavier than tellurium, r²SCAN's split-off energies were typically 5% under the measured ones (in Carrier and Wei, arXiv:cond-mat/0403409), while its gaps are usually too narrow, and its spin splittings have had only one test against measurement (Sakano et al., arXiv:1205.3005)."}, "notes": ["The bands, and so the gap, were made self-consistent with spin–orbit coupling, with no atom moved.", "The crystal has an inversion, which with time reversal keeps every level twofold, so no band's spins are split.", "Coordinates of k are in the reciprocal axes of the conventional cell.", "The remaining notes are on the crystal's structure and ground state.", "The gap of a halide in r²SCAN+rVV10 is typically 25 to 35% too narrow, by our tests."], "structure": {"cell": {"a": 8.745, "b": 13.458, "c": 6.764, "beta": 128.67}, "sites": [["Na", "4e", 0, 0.071, 0.25], ["La", "4e", 0, 0.6314, 0.25], ["Cl", "8f", 0.1406, 0.2095, 0.1147], ["Cl", "8f", 0.2203, 0.4634, 0.2469]], "relaxed_in": "r²SCAN+rVV10", "starting_structure": "a calculated one from the Alexandria database"}, "values": {"r²SCAN_gap_without_the_coupling_eV": 4.59, "r²SCAN_gap_with_the_coupling_eV": 4.49, "valence_top_at": "Γ", "conduction_bottom_at": "near k = (0.33, 0, −0.5)", "valence_spin_splitting_meV": 0, "valence_spin_splitting_coefficient_α_eV_Å": 0, "conduction_spin_splitting_meV": 0, "conduction_spin_splitting_coefficient_α_eV_Å": 0}, "ground_state": {"method": "r²SCAN+rVV10", "program": "dft", "energy_above_hull_meV_per_atom": 26, "magnetic_order": "none"}, "notes_on_the_results": {"notes": ["Without the coupling, neither edge is a threefold level that lies clear of the other bands, so no split-off energy is given."]}, "run_times": {"this_property": ["r²SCAN single point, 2 runs (12 atoms): 10 s (36 k-points) and 22 s (150 k-points) on 4 vCPUs (Intel Xeon).", "r²SCAN single point with band energies (12 atoms, 36 k-points, bands at 82 k-points): 7 s on 16 vCPUs (Intel Xeon).", "r²SCAN single point with band energies (12 atoms, 36 k-points, bands at 35 k-points): 15 s on 4 vCPUs (Intel Xeon).", "r²SCAN+SOC single point with band energies (12 atoms, 36 k-points, with a search for the band edges over many further k-points): 8 s on 16 vCPUs (Intel Xeon).", "Together these used 7.1 vCPU-minutes."]}}